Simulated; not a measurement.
{"formula": "Cd2Os(CN)6", "space_group": "P-31m", "property": "large polarons", "method": {"name": "r²SCAN, by Fröhlich's model and Feynman's solution of it, from the band masses, the Born charges and the vibrations at Γ", "program": "dft", "known_error": "In our tests on six simple semiconductors and halides, the electrons' coupling lay within 20% of the value that follows from measurements in five (listed by Devreese, arXiv:cond-mat/0004497) and was half of it in CuCl (whose measured phonon we took from memory), and holes, edges of d or f bands and compounds of Pb, Bi or Po weren't tested."}, "notes": ["Spin–orbit coupling is left out. Where an edge is made of the levels of Os, other than s levels, it can change that carrier's mass severalfold, and the other values change with the mass.", "Masses are in electron masses, at the polar phonons' energy from each band edge, and α is the Fröhlich coupling. The model leaves out short-range forces, which can trap a carrier whatever its α.", "The remaining notes are on the crystal's structure and ground state.", "The gap in r²SCAN is typically 20 to 30% too narrow, by our tests.", "With spin–orbit coupling a gap in r²SCAN is usually too narrow, so it needn't be nearer the real one than the gap without."], "values": {"electron_frohlich_coupling": 2.37, "electron_polaron_binding_meV": 78, "electron_polaron_mass_m_e": 1.1, "hole_frohlich_coupling": 3.35, "hole_polaron_binding_meV": 112, "hole_polaron_mass_m_e": 2.8, "mean_longitudinal_polar_phonon_meV": 32}, "structure": {"cell": {"a": 6.363, "c": 6.616}, "sites": [["Cd", "2c", "1/3", "2/3", 0], ["Os", "1b", 0, 0, 0.5], ["C", "6k", 0.2501, 0, 0.3153], ["N", "6k", 0.3864, 0, 0.1956]], "relaxed_in": "r²SCAN", "starting_structure": "a calculated one from the Open Quantum Materials Database"}, "ground_state": {"method": "r²SCAN", "program": "dft", "energy_above_hull_meV_per_atom": 114, "magnetic_order": "none"}, "notes_on_the_results": {"notes": ["ε∞ is 3.79 and ε₀ is 7.28, and 1/ε∞ − 1/ε₀, as a mean over directions, is 0.126. The longitudinal polar modes that screen most lie between 13 and 258 meV. One mean stands for them only roughly.", "Electrons, at Γ: the conductivity mass is 0.68, and α uses ⟨√m⟩² = 0.68. Summed over the polar modes, α is 2.37, and with a mean phonon of 32 meV the length √(ħ/2mω) is 13.2 Å. The polaron is bound by 78.0 meV, and its mass is 1.1.", "Holes, at Γ: the conductivity mass is 1.3, and α uses ⟨√m⟩² = 1.4, over 2 bands. Summed over the polar modes, α is 3.35, and with a mean phonon of 32 meV the length √(ħ/2mω) is 9.4 Å. The polaron is bound by 112 meV, and its mass is 2.8. The bands' mixing, which is left out, would make the polaron heavier. By direction and band, the masses run from about 0.59 to 4.5 or more, so one mass stands for them only roughly. Another valley at L, 0.15 eV further from the gap, is left out."]}, "run_times": {"this_property": ["r²SCAN DFPT Γ-point phonons, permittivity and Born charges with their ground state (15 atoms, 81 k-points, further k-points of its own for the field's response): 51 s on 16 vCPUs (Intel Xeon).", "r²SCAN single point with band energies, 4 runs (15 atoms, 4×4×4 k-mesh): from 7 s (bands at 27 k-points) to 11 s (bands at 56 k-points) on 4 vCPUs (AMD EPYC), summing to 33 s.", "Together these used 16 vCPU-minutes."]}}